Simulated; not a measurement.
{"formula": "ZrSnS3", "space_group": "Pnma", "property": "the optical frequencies, with the atoms that move in each", "method": {"name": "lattice dynamics at Γ, starting from the crystal as relaxed in HSE06+D3", "program": "our DFT code", "run_in": "HSE06+D3", "as_run": ["Our DFT code calculated the vibrations at Γ by perturbation theory in HSE06+D3, for the relaxed crystal. The force constants come from a coarser k-mesh than usual, and are corrected by the change that r²SCAN shows between the two."], "in_general": "The harmonic frequencies at the zone centre of the primitive cell are calculated in the ground state's own method and magnetic order, for a metal or an insulator. They leave out the longitudinal shift, anharmonicity and the rest of the zone, so they can't show that a crystal is stable. Against 15 or more crystals' measurements, r²SCAN's and HSE06's highest frequency was typically 2 or 3% off, more if soft. Our DFT code gives the force constants, or VASP the forces on displaced atoms, from which our own scripts take them. The scripts impose the crystal's symmetry and the acoustic sum rule, and find the modes."}, "notes": ["Our DFT code calculated the vibrations at Γ by perturbation theory in HSE06+D3, for the relaxed crystal. The force constants come from a coarser k-mesh than usual, and are corrected by the change that r²SCAN shows between the two."], "structure": {"cell": {"a": 9.026, "b": 3.688, "c": 13.545}, "sites": [["Zr", "4c", 0.1656, 0.25, 0.0485], ["Sn", "4c", 0.033, 0.25, 0.6725], ["S", "4c", 0.0112, 0.25, 0.8905], ["S", "4c", 0.1648, 0.25, 0.4901], ["S", "4c", 0.2757, 0.25, 0.2186]], "relaxed_in": "HSE06+D3", "starting_structure": "a measured one from the Crystallography Open Database"}, "values": {"lowest_optical_vibration_at_Γ_in_cm⁻¹": 37, "highest_vibration_at_Γ_without_the_longitudinal_shift_in_cm⁻¹": 356}, "notes_on_the_results": {"notes": ["Optical vibrations at Γ in cm⁻¹, each with the element that has the largest share of its kinetic energy: 37 (43% Sn), 38 (41% Sn), 48 (89% Sn), 53 (85% Sn), 54 (81% Sn), 58 (83% Sn), 60 (80% Sn), 66 (68% Sn), 70 (57% Zr), 71 (50% Sn), 73 (45% Sn), 74 (49% Sn), 81 (57% Zr), 87 (58% Zr), 88 (79% Zr), 89 (81% Zr), 91 (79% Sn), 118 (44% Sn), 121 (46% Sn), 167 (49% Zr), 169 (59% Zr), 184 (88% S), 185 (66% S), 188 (69% S), 189 (83% S), 200 (87% S), 207 (83% S), 209 (86% S), 210 (87% S), 224 (92% S), 225 (91% S), 226 (90% S), 228 (90% S), 243 (76% S), 245 (78% S), 251 (99% S), 252 (99% S), 255 (87% S), 261 (99% S), 261 (99% S), 266 (83% S), 275 (85% S), 276 (85% S), 280 (95% S), 297 (75% S), 300 (94% S), 305 (77% S), 306 (80% S), 319 (84% S), 321 (58% S), 325 (74% S), 332 (92% S), 336 (98% S), 338 (96% S), 346 (94% S), 353 (75% S), 356 (66% S). In a polar crystal these are the transverse frequencies.", "Each element's frequency in cm⁻¹, if one of its atoms moved in every primitive cell, all in step, with the other atoms held, as a root mean square over sites and directions: Zr 179, Sn 108 and S 252. That leaves out the forces between an atom and its own copies, the nearest 3.7 Å away, so an atom that moved alone could be far faster. The root mean square of all the frequencies at Γ, with the three acoustic ones as zero, is 216 cm⁻¹."]}, "run_times": {"this_calculation": ["Our DFT code, HSE06+D3 DFPT Γ-point phonons with their ground state (20 atoms, 10 k-points): 2.3 min on 32 vCPUs (AMD EPYC).", "Our DFT code, r²SCAN DFPT Γ-point phonons with their ground state, 2 runs (20 atoms): 20 s (10 k-points) and 85 s (60 k-points) on 16 vCPUs (AMD EPYC).", "Together these used 1.7 vCPU-hours."]}}